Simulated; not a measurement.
{"formula": "Al2SiO4(OH)2", "space_group": "Pnma", "property": "the elastic constants, and the bulk, shear and Young's moduli", "method": {"name": "small strains, starting from the crystal as relaxed in revPBE+D3", "program": "our DFT code", "run_in": "revPBE+D3", "as_run": ["Our DFT code strained the relaxed crystal, in revPBE+D3."], "in_general": "The cell is strained slightly along each independent direction, its atoms are relaxed, and the elastic constants are read from the stresses, in the ground state's own method and magnetic order. The moduli are Hill's means for a dense polycrystal at 0 K. They say how a perfect crystal gives at first, and nothing of when it yields or breaks. Our DFT code, VASP or ABINIT gives the forces and stresses, and our own scripts fit the constants to them. Outside our DFT code they also relax the atoms, and they correct VASP's stress for its cutoff.", "caveats": ["The real crystal has each H in one of two places at random. This is an ordered model of it."]}, "notes": ["Our DFT code strained the relaxed crystal, in revPBE+D3."], "caution": "Some of these results are doubtful; see the notes after them.", "values": {"bulk_modulus_in_GPa": null, "shear_modulus_in_GPa": null, "Young's_modulus_in_GPa": null}, "structure": {"cell": {"a": 9, "b": 8.547, "c": 4.672}, "sites": [["Al", "8d", 0.13, 0.0803, 0.0953], ["H", "8d", 0.223, 0.1379, 0.5549], ["Si", "4c", 0.4392, 0.25, 0.8997], ["O", "4c", 0.0284, 0.25, 0.2911], ["O", "4c", 0.2538, 0.25, 0.9272], ["O", "8d", 0.0068, 0.5937, 0.2161], ["O", "8d", 0.2472, 0.5649, 0.9073]], "relaxed_in": "revPBE+D3", "starting_structure": "a calculated one from the Open Quantum Materials Database"}, "notes_on_the_results": {"notes": ["Stiffness: a strain of about 1% moves atoms by up to 0.65 Å, too far for the stresses to be taken as linear in it, so there are no reliable elastic constants. The crystal is very soft along that motion, or unstable. Atoms of the site H move furthest, one of them roughly along [110], under the strain ε₃ = +1%, ε₆ = −1.5% (x along a and y in the plane of a and b).", "A linear fit to the stresses all the same gives, in GPa, C₁₁ = 332, C₁₂ = 76.2, C₁₃ = 154, C₂₂ = 275, C₂₃ = 136, C₃₃ = 132, C₄₄ = 110, C₅₅ = 118, C₆₆ = 80.4 (atoms relaxed under strains of about 1%, x along a and y in the plane of a and b). Hill's mean of those gives a bulk modulus of 145 GPa and a shear modulus of 58.8 GPa. These numbers may be far off, and don't count as results."]}, "run_times": {"this_calculation": ["Our DFT code, revPBE+D3 relaxation in a fixed cell for the elastic constants, 6 runs (44 atoms, 54 k-points): from 12 s (7 steps) to 21 s (13 steps) on 16 vCPUs (AMD EPYC), summing to 89 s."]}}